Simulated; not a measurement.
{"property": "binding of a point defect to a dislocation", "host": "SiC", "host_structure": "4H", "dislocation": "basal 90° Shockley partial", "burgers_vector": "1/3⟨1-100⟩, 1.78 Å long", "line": "⟨11-20⟩", "glide_plane": "(0001)", "core": "Si core", "form": "glide set, with the double-period reconstruction", "defect": "O in place of C", "series": ["Substitutes for C, and its vacancy, at the basal 90° Shockley partial (Si core; double period) in 4H-SiC, by defect", "O in place of C at the dislocations of 4H-SiC, by dislocation"], "definition": "The defect's energy in the perfect crystal less that at its best place found at the core, each over the same cell without it, so that a positive value means attraction. The defect is defined by the atoms added and removed, and may take any shape. The main value has the Fermi level at the middle of each method's own gap, and on each side the charge that HSE06 makes stable there, among those found. The cores' own bands keep their filling.", "cell": "A periodic cell of 896 atoms, 12.3 Å long along the line, has two straight dislocations of opposite sign, joined by a ribbon of single Shockley stacking fault. Each lies 19 Å from the nearest other, and the cell was strained to cancel its mean stress, except along the line. The two cores are chemically unlike. One dislocation takes the defect.", "method": "Plane-wave PAW DFT in our DFT code, at 0 K, with no vibrations or spin–orbit coupling. Every run has a cutoff of 330 eV (the middle of its fade, and below the program's default for many elements) and Gaussian smearing of 0.01 eV. r²SCAN relaxed the structures, at its own lattice. The values in HSE06 and a dielectric-dependent r²SCAN hybrid (15.1% exact exchange, which is 1/ε∞ in r²SCAN) are single points on those. Each supercell's energy follows our DFT code's search for lower electronic states, magnetic ones included. The reference is a perfect supercell of 896 atoms with the same length along the line. Forces are under 0.02 eV/Å, at the k-point (¼, ¼, ¼). Charged cells have Kumagai and Oba's correction, with r²SCAN's static permittivity (a mean of 10.0), and the two cells are aligned by the potential at the atoms farthest from the cores. A charge counts only where our own test finds its carriers bound to the defect, and not spread through the cell or along a core. A carrier that only a hybrid's own relaxation would trap is missed.", "search": "At the core the learned potential PET-MAD made 64 relaxations, from unlike sites and from random leaps. At each charge of the main search another learned potential relaxed 44 starts. DFT relaxed 30 structures: the lowest of those and some sites picked for their strain or bonding, and at other charges its own lowest and some with a bond opened. The perfect crystal was searched likewise, with 15 in DFT.", "known_errors": "This kind of calculation missed its small check against measurements. In Si, r²SCAN binds neutral O 44% and neutral B 90% more strongly than measured, and neutral Au 53% more weakly, though measurements average over sites. A weaker check of sites, mostly against images of nitride alloys, passed with 9 of 10: in eight cases in GaN, AlN and diamond (four from one experiment) r²SCAN puts the solute on the observed side of the core, as its size alone would, and in GaN it picks the dislocation that gathers more Al, but not the one that gathers more Mg. Binding energies in other hosts, and the charge levels, are unchecked. In 15 repeats, a cell with 1.8 times the atoms changed r²SCAN's binding by 0.025 eV (3%) on average, and by up to 0.08 eV (20%) for a charged dopant in GaAs. In 5, a longer line changed it by 0.016 eV (1%) on average. In 29 random cases, two searches from different seeds, one twice as wide and neither with exchanges of atoms, gave main values within 0.05 eV in 25. For a vacancy and an interstitial in SiC they differed by 0.6 and 0.7 eV (19 and 66%). In 6 cases the energy at some charge differed by over 0.1 eV, so the other charges and the levels are less sure. On 67 bindings in 14 semiconductors, r²SCAN in VASP differed by 0.024 eV (2%) on average, and at most by 0.18 eV (43%), for Cu in InP. That leaves out five in which VASP ended in another spin state, and those in which it gave no value. In 58 tests of r²SCAN, PBEsol and RPBE on small cells, these settings gave forces within 0.5% of those at 600 eV with the default cores.", "charge": {"at_the_core": 0, "in_the_perfect_crystal": 2}, "binding_energy_eV": {"r²SCAN": 1.13, "HSE06": 0.86, "dielectric-dependent r²SCAN hybrid": 1.04}, "agreement": "All find attraction. They span 0.27 eV, or 27% of their mean size.", "by_charge": {"+3": {"r²SCAN at the core": "3 Si at 1.79–1.87 Å, 1.0 μB, but not stable while the clean core is neutral, so the core itself may hold these carriers", "r²SCAN in the perfect crystal": "not calculated"}, "+2": {"r²SCAN at the core": "3 Si at 1.79–1.87 Å, 0.0 μB", "r²SCAN in the perfect crystal": "4 Si at 2.00–2.03 Å, 0.0 μB", "binding_eV": {"r²SCAN": 0.85, "HSE06": 0.84}}, "+1": {"r²SCAN at the core": "3 Si at 1.74–1.86 Å, 1.0 μB", "r²SCAN in the perfect crystal": "3 Si at 1.83–1.85 Å, 1.0 μB", "binding_eV": {"r²SCAN": 1.26}}, "0": {"r²SCAN at the core": "3 Si at 1.70–1.97 Å, 0.0 μB", "r²SCAN in the perfect crystal": "2 Si at 1.67–1.68 Å, 0.0 μB", "binding_eV": {"r²SCAN": 2.2, "HSE06": 2.17}}, "−1": {"r²SCAN at the core": "2 Si at 1.66–1.69 Å, 1.0 μB, but not stable while the clean core is neutral, so the core itself may hold these carriers", "r²SCAN in the perfect crystal": "not calculated"}, "−2": {"r²SCAN at the core": "2 Si at 1.66–1.71 Å, 0.0 μB, but not stable while the clean core is neutral, so the core itself may hold these carriers", "r²SCAN in the perfect crystal": "leaves electrons in a band"}}, "charge_levels": {"about": "Transitions between the charges that count, in eV above the perfect crystal's valence edge, so with no shallow, hydrogen-like ones. HSE06 has only the charges that r²SCAN makes stable in or near its gap, at the core or in the crystal. The core's are given only within the window in which the clean core stays neutral, as judged by the clean array's bands and by opening a bond to trap two carriers.", "r²SCAN": {"crystal's_gap": 2.61, "in_the_perfect_crystal": {"+2/+1": 1.7, "+1/0": 1.97}, "window": [0.48, 2.4], "at_the_core": {"+2/0": 1.17}, "binding_eV_with_the_Fermi_level_at_the_window's_ends": [0.85, 2.2]}, "HSE06": {"crystal's_gap": 3.14, "in_the_perfect_crystal": {"+2/+1": 2.12, "+1/0": 2.33}, "window": [0.6, 2.91], "at_the_core": {"+2/0": 1.56}, "binding_eV_with_the_Fermi_level_at_the_window's_ends": [0.84, 2.17]}}, "by_place": {"about": "r²SCAN's binding at each unlike place that it relaxed, with the charge 0 there and in the perfect crystal. The crystal has hexagonal and cubic sites, and the reference is the lower, so a place of the other sort includes their difference.", "columns": ["x from the core's middle (Å)", "y", "the clean site's volume (% over the crystal's)", "nearest atoms", "binding (eV)"], "rows": [[0.9, 0.3, 2.7, "3 Si at 1.70–1.97 Å", 2.2], [0.4, -0.6, 2.7, "2 Si at 1.66–1.68 Å", 2.15], [-0.9, 0.3, 0.3, "3 Si at 1.70–1.94 Å", 1.86], [0.1, -0.6, 0.3, "2 Si at 1.67–1.68 Å", 1.86], [2.5, -2.9, 13.0, "3 Si at 1.81–1.84 Å", 1.36], [-3.5, 0.3, -4.2, "3 Si at 1.69–1.87 Å", 1.32], [3.6, 0.4, -2.8, "2 Si at 1.64–1.68 Å", 1.23], [3.6, 0.4, -2.8, "3 Si at 1.68–1.85 Å", 1.11], [2.8, 2.4, -4.5, "3 Si at 1.79–1.84 Å", 0.22], [-5.9, -10.7, 0.0, "2 Si at 1.68 Å", 0.08, "between the dislocations"]]}, "structures_in_r²SCAN": {"about": "Of the main states. Atoms are given in Å from the guest, with z along the line, and at the core y normal to (0001). The crystal's nearest neighbours are 1.89 Å apart. A Löwdin charge depends on its basis, and suits only a comparison of the two places.", "clean_core": {"period_ang": 6.16, "in_6.16_ang_of_line": {"rings_of_3_4_5_or_7_atoms": {"5": 4, "7": 8}, "atoms_without_their_four_usual_neighbours": {"Si bonded to 3 C and 1 Si": 4}}, "shortest_and_longest_bonds_ang": {"Si–C": [1.83, 2.04], "Si–Si": [2.33, 2.33]}, "least_and_greatest_bond_angle_deg": [94, 134]}, "at_the_core": {"ang_from_the_core's_middle": 1.0, "side": "level with its middle", "clean_site's_Voronoi_volume_percent_over_the_crystal's": 2.7, "clean_site's_neighbours": {"Si": 4}, "electron's_potential_energy_at_the_clean_site_over_the_far_atoms'_eV": -0.14, "nearest_atoms": "3 Si at 1.70–1.97 Å", "ang_off_its_site": 0.63, "host_atoms_that_moved_over_0.3_bonds": 0, "Lowdin_charge_e": -0.74, "moment_added_to_the_cell_muB": 0.0, "atoms": ["O 0.00 0.00 0.00", "Si 1.61 0.31 -0.44", "Si -0.46 0.47 1.59", "Si -1.18 -0.04 -1.59", "Si -0.95 -2.33 -0.69", "C -0.87 2.20 1.16", "C 2.40 -0.44 1.02", "C 1.72 2.15 -0.46", "C -0.86 1.97 -1.93", "Si 1.61 0.34 2.51", "C 2.16 -0.41 -2.06", "C 0.94 -2.91 -0.54", "Si 0.88 2.82 1.08", "C -1.54 -0.46 2.72", "Si 1.94 -2.31 1.00", "Si -1.72 2.69 -0.44", "Si -3.30 0.25 -0.61"]}, "in_the_perfect_crystal": {"nearest_atoms": "4 Si at 2.00–2.03 Å", "ang_off_its_site": 0.01, "host_atoms_that_moved_over_0.3_bonds": 0, "Lowdin_charge_e": -0.68, "moment_added_to_the_cell_muB": 0.0, "charge_correction_eV": 0.29, "atoms": ["O 0.00 0.00 0.00", "Si -0.94 0.66 -1.63", "Si -0.94 0.66 1.63", "Si 1.89 0.66 0.00", "Si 0.00 -2.03 0.00", "C -0.88 2.49 -1.52", "C -0.88 2.49 1.52", "C 1.76 2.49 0.00", "C -2.65 -0.01 -1.52", "C -2.65 -0.01 1.52", "C 0.01 -0.01 -3.06", "C 2.65 -0.01 -1.54", "C 2.65 -0.01 1.54", "C 0.01 -0.01 3.06", "C -0.88 -2.51 -1.54", "C -0.88 -2.51 1.54", "C 1.78 -2.51 0.00"]}}, "run_times": ["r²SCAN relaxation of the host alone in the dipole's cell, with a search for lower electronic states, in our DFT code (896 atoms): 516 s on 32 vCPUs (AMD EPYC).", "a search of a defect's sites and shapes, with the learned potential PET-MAD, 2 runs (896 atoms): 708 to 713 s each on 16 vCPUs (AMD EPYC).", "r²SCAN relaxation of the defect in the dipole's cell, with a search for lower electronic states, in our DFT code, 30 runs (896 atoms): 719 to 3,841 s each on 32 vCPUs (AMD EPYC, Intel Xeon).", "relaxations with a learned potential, and not DFT, 10 runs (896 atoms): 8 to 24 s each on one shared H100.", "HSE06 single point of the defect in the dipole's cell, with a search for lower electronic states, in our DFT code, 4 runs (896 atoms): 58 to 65 s each on one H200.", "HSE06 single point of the host alone in the dipole's cell, with a search for lower electronic states, in our DFT code (896 atoms): 58 s on one H200.", "r²SCAN relaxation of carriers that the clean core traps, in the dipole's cell, with a search for lower electronic states, in our DFT code, 2 runs (896 atoms): 600 to 648 s each on 32 vCPUs (AMD EPYC).", "HSE06 single point of carriers that the clean core traps, in the dipole's cell, with a search for lower electronic states, in our DFT code (896 atoms): 62 s on one H200.", "dielectric-dependent r²SCAN hybrid single point of the defect in the dipole's cell, with a search for lower electronic states, in our DFT code (896 atoms): 81 s on one H200.", "dielectric-dependent r²SCAN hybrid single point of the host alone in the dipole's cell, with a search for lower electronic states, in our DFT code (896 atoms): 86 s on one H100.", "r²SCAN relaxation of the host alone in the perfect supercell, with a search for lower electronic states, in our DFT code (896 atoms): 455 s on 32 vCPUs (AMD EPYC).", "r²SCAN relaxation of the defect in the perfect supercell, with a search for lower electronic states, in our DFT code, 15 runs (896 atoms): 647 to 1,820 s each on 32 vCPUs (AMD EPYC, Intel Xeon).", "HSE06 single point of the defect in the perfect supercell, with a search for lower electronic states, in our DFT code, 2 runs (896 atoms): 59 to 62 s each on one H200.", "HSE06 single point of the host alone in the perfect supercell, with a search for lower electronic states, in our DFT code (896 atoms): 61 s on one H200.", "HSE06 single point of the defect in the perfect supercell, with a search for lower electronic states, in our DFT code (896 atoms): 65 s on one H100.", "dielectric-dependent r²SCAN hybrid single point of the defect in the perfect supercell, with a search for lower electronic states, in our DFT code (896 atoms): 83 s on one H200.", "dielectric-dependent r²SCAN hybrid single point of the host alone in the perfect supercell, with a search for lower electronic states, in our DFT code (896 atoms): 88 s on one H100."]}